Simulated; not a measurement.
{"formula": "Hf3Sn", "space_group": "P6_3/mmc", "property": "Mössbauer parameters", "of": {"nucleus": "119Sn"}, "method": {"name": "r²SCAN", "program": "dft", "known_error": "In our tests its isomer shifts missed 27 measured ones by 0.12 mm/s on average, and its splittings were typically a quarter off, and too large for tin(II)."}, "notes": ["The parameters are for atoms at rest. Velocities are for the γ ray of 23.87 keV. The splitting has the sign of eQVzz, for the excited level's tabulated quadrupole moment Q of −132 mb (Stone, IAEA, INDC(NDS)-0833, 2021).", "The isomer shift is against CaSnO₃ or SnO₂, from the density at the nucleus by a straight line that is fitted to the measured shifts of 27 sites. How well it ranks similar crystals hasn't been tested.", "Spin–orbit coupling is left out, which can move the gradients at and beside Hf and Sn. In our tests it moved some heavy elements' by next to nothing, and Bi's in Bi₂Se₃ by over half."], "values": {"sites": {"Sn": {"isomer_shift_mm_per_s": 1.4, "quadrupole_splitting_mm_per_s": 0.21, "Vzz_1e21_V_per_m2": -2.5, "asymmetry": 0, "Vzz_axis": "along c"}}}, "structure": {"cell": {"a": 6.248, "c": 5.079}, "sites": [["Hf", "6h", 0.8334, 0.6668, 0.25], ["Sn", "2c", "1/3", "2/3", 0.25]], "relaxed_in": "r²SCAN", "starting_structure": "a calculated one from the Alexandria database"}, "ground_state": {"method": "r²SCAN", "program": "dft", "energy_above_hull_meV_per_atom": 36, "magnetic_order": "none"}, "notes_on_the_results": {"notes": ["By Löwdin's projections, Sn's valence shell holds 1.24 s and 3.10 p electrons, of which the p orbital along the axis of Vzz holds 1.07 electrons, and the two across it 1.02 each on average. These counts move charge from anions to cations, so they compare only between sites with like neighbours, and to about 0.03 electron. In our tests an imbalance of under 0.2 electron followed the gradient poorly. In a few test crystals an s electron was worth about +3.6 mm/s of shift, and a p electron −0.4.", "The remaining notes are on the crystal's structure and ground state.", "Another structure of this formula, one from the Materials Project in space group I4/mmm, lies 22 meV per atom below the crystal."]}, "run_times": {"this_property": ["r²SCAN single point with electric field gradients (8 atoms, 2,704 k-points): 25 s on 16 vCPUs (Intel Xeon).", "r²SCAN single point with electric field gradients (8 atoms, 1,300 k-points): 43 s on 4 vCPUs (Intel Xeon).", "r²SCAN single point (8 atoms, 640 k-points): 49 s on 4 vCPUs (Intel Xeon).", "Together these used 13 vCPU-minutes."]}}